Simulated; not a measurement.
{"formula": "Fe5B2", "space_group": "Cmmm", "property": "relaxed structure and formation energy", "method": {"name": "r²SCAN", "program": "dft", "known_error": "On magnetic metals in our tests, it missed measured formation enthalpies by 0.08 eV per atom and volumes by 2% on average. Its competing phases and elements may have used one too. Put on one zero, their energies agreed within 0.13 meV per atom in nine of ten, but about one magnetic run in fifty ended in another state."}, "notes": ["A learned potential took the relaxation's first steps, and DFT finished it. No distortion of lower symmetry was looked for, except any that an order of spins or orbitals brings, so the crystal may be unstable against one.", "The hull is built from a list of measured and predicted phases of these elements, in the same method. Most of those were relaxed by a learned potential and then loosely by DFT, which in a few left the potential's cell as it was.", "In our tests the cohesive energies of 22 transition metals missed by 0.4 eV per atom on average, and a compound carries its elements' errors in proportion.", "The states at the Fermi level are averaged over about 0.1 eV.", "A label such as Fe1 counts that element's sites, in the structure's order.", "The formation energy is relative to ferromagnetic bcc Fe and α-rhombohedral B.", "Our list of phases has no other structure of this formula, so none was compared.", "r²SCAN puts the magnetic metals Cr, Fe and Co too low in energy beside many of their compounds, so one that has been made can seem unstable, most of all where that element is among its competing phases. In our tests, the formation energies of CoSb, Co₂P, Zr₂Co, HfCo₂, FeGe, FeSi and Cr₃Si lay about 0.1 to 0.2 eV per atom above measured ones, but those of Pt's alloys with Cr or Fe (CrPt₃, FePt, FePt₃ and Fe₃Pt) lay about as far below.", "r²SCAN can give a metal moments that are too large, or that the real one lacks, and can choose the wrong order."], "structure": {"cell": {"a": 2.9, "b": 16.402, "c": 2.862}, "sites": [["Fe", "2a", 0, 0, 0], ["Fe", "4i", 0, 0.1797, 0], ["Fe", "4j", 0, 0.4138, 0.5], ["B", "4j", 0, 0.2805, 0.5]], "relaxed_in": "r²SCAN", "before_relaxation": {"source": "a calculated one from the Alexandria database", "space_group": "Cmmm", "cell": {"a": 2.907, "b": 16.229, "c": 2.85}, "sites": [["Fe", "2a", 0, 0, 0], ["Fe", "4i", 0, 0.1797, 0], ["Fe", "4j", 0, 0.4153, 0.5], ["B", "4j", 0, 0.2812, 0.5]]}}, "values": {"formation_energy_eV_per_atom": -0.188, "energy_above_hull_meV_per_atom": 21, "cohesive_energy_eV_per_atom": 5.29, "band_gap_eV": 0.0, "states_at_fermi_level_per_eV_per_atom": 0.35, "unenhanced_sommerfeld_coefficient_mJ_per_K2_per_mol_of_atoms": 0.83, "density_g_per_cm3": 7.34, "volume_Å3_per_atom": 9.72, "magnetic_order": "ferromagnetic", "kind_of_order_is_decided_in_this_method": true, "net_moment_μB_per_formula_unit": 12.2, "dimensions_of_bonding": 3, "is_polar": false, "nearest_neighbours_Å": {"B–B": 1.76, "Fe–B": 2.14, "Fe–Fe": 2.48}, "neighbours": {"Fe1": "14 Fe (8 at 2.48 and 6 at 2.86 to 2.95 Å)", "Fe2": "6 B (4 at 2.14 and 2 at 2.19 Å) and 11 Fe at 2.55 to 2.95 Å", "Fe3": "1 B at 2.19 Å and 13 Fe at 2.48 to 2.90 Å", "B": "2 B at 1.76 Å (111° apart) and 7 Fe (4 at 2.14 and 3 at 2.19 Å)"}, "lowest_mixture_of_other_formulas": [{"formula": "Fe2B", "space_group": "I4/mcm", "share_of_atoms": 0.857, "formation_energy_eV_per_atom": -0.243, "structure_is_from": "the Materials Project"}, {"formula": "Fe", "share_of_atoms": 0.143}], "energy_above_that_mixture_meV_per_atom": 21}, "notes_on_the_results": {"notes": ["The relaxed crystal is itself among the listed phases, one from Alexandria."]}, "run_times": {"relaxation_and_ground_state": ["The learned potential PET-OMat, first guess at the structure, which DFT may not use (7 atoms): 7 s on 4 vCPUs (Intel Xeon).", "r²SCAN single point, 15 runs (7 atoms): from 5 s (128 k-points, spin-polarised) to 22 s (630 k-points, spin-polarised, light settings) on 4 vCPUs (AMD EPYC), summing to 3.0 min.", "r²SCAN single point, 21 runs (spin-polarised): from 5 s (14 atoms, 336 k-points, light settings) to 14 s (14 atoms, 400 k-points, light settings) on 16 vCPUs (AMD EPYC), summing to 3.1 min.", "r²SCAN relaxation, 5 runs (spin-polarised): from 9 s (7 atoms, 640 k-points, 6 steps) to 19 s (14 atoms, 676 k-points, 5 steps) on 16 vCPUs (AMD EPYC), summing to 73 s.", "r²SCAN single point, 2 runs (7 atoms, spin-polarised, light settings): 18 s (630 k-points) and 2.1 min (640 k-points) on 4 vCPUs (AMD EPYC).", "r²SCAN single point (14 atoms, 336 k-points, spin-polarised, light settings): 12 s on 16 vCPUs (AMD EPYC).", "r²SCAN single point with band energies (7 atoms, 1,260 k-points, bands at 511 k-points, spin-polarised): 19 s on 16 vCPUs (AMD EPYC).", "Together these used 1.7 vCPU-hours."]}}